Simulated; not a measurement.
{"formula": "Hf2CoAs2", "space_group": "P6_3/mmc", "property": "relaxed structure and formation energy", "method": {"name": "r²SCAN", "program": "dft", "known_error": "On magnetic metals in our tests, it missed measured formation enthalpies by 0.08 eV per atom and volumes by 2% on average. Its competing phases and elements may have used any of our builds. Put on one zero, their energies agreed within 0.13 meV per atom in nine of ten, but about one magnetic run in fifty ended in another state."}, "notes": ["A learned potential took the relaxation's first steps, and DFT finished it. No distortion of lower symmetry was looked for, except any that an order of spins or orbitals brings, so the crystal may be unstable against one.", "The values with spin–orbit coupling rest on a further run, with no atom moved and the spins started along c. All the others leave it out.", "The hull is built from a list of measured and predicted phases of these elements, in the same method. Most of those were relaxed by a learned potential and then loosely by DFT, which in a few left the potential's cell as it was.", "In our tests the cohesive energies of 22 transition metals missed by 0.4 eV per atom on average, and a compound carries its elements' errors in proportion.", "The states at the Fermi level are averaged over about 0.1 eV.", "A label such as As1 counts that element's sites, in the structure's order.", "Our list of phases has no other structure of this formula, so none was compared.", "r²SCAN puts the magnetic metals Cr, Fe and Co too low in energy beside many of their compounds, so one that has been made can seem unstable, most of all where that element is among its competing phases. In our tests, the formation energies of CoSb, Co₂P, Zr₂Co, HfCo₂, FeGe, FeSi and Cr₃Si lay about 0.1 to 0.2 eV per atom above measured ones, but those of Pt's alloys with Cr or Fe (CrPt₃, FePt, FePt₃ and Fe₃Pt) lay about as far below.", "r²SCAN can give a metal moments that are too large, or that the real one lacks, and can choose the wrong order."], "caution": "Some of these results are doubtful; see the notes after them.", "values": {"formation_energy_eV_per_atom": -0.867, "energy_above_hull_meV_per_atom": 84, "cohesive_energy_eV_per_atom": 5.51, "band_gap_eV": 0.0, "states_at_fermi_level_per_eV_per_atom": 0.26, "unenhanced_sommerfeld_coefficient_mJ_per_K2_per_mol_of_atoms": 0.62, "density_g_per_cm3": 11.11, "volume_Å3_per_atom": 16.91, "magnetic_order": "ferromagnetic", "kind_of_order_is_decided_in_this_method": false, "net_moment_μB_per_formula_unit": 0.84, "formation_energy_with_spin_orbit_eV_per_atom": -0.865, "band_gap_with_spin_orbit_eV": 0.0, "states_at_fermi_level_with_spin_orbit_per_eV_per_atom": 0.27, "dimensions_of_bonding": 3, "is_polar": false, "nearest_neighbours_Å": {"Co–As": 2.3, "Hf–As": 2.71}, "neighbours": {"Hf": "6 As (3 at 2.71 and 3 at 2.83 Å), 3 Co at 2.83 Å and 4 Hf (1 at 3.29 and 3 at 3.69 Å) [HfAs₆ octahedron, angles 88 to 94°]", "Co": "5 As (3 at 2.30 and 2 at 3.09 Å) and 6 Hf at 2.83 Å [CoAs₃ trigonal plane]", "As1": "6 Hf at 2.71 Å and 2 Co at 3.09 Å", "As2": "3 Co at 2.30 Å and 6 Hf at 2.83 Å"}, "shortest_distances_of_other_pairs_Å": {"Co–Co": 3.98}, "lowest_mixture_of_other_formulas": [{"formula": "HfCoAs", "space_group": "F-43m", "share_of_atoms": 0.6, "formation_energy_eV_per_atom": -0.818, "structure_is_from": "Alexandria"}, {"formula": "HfAs", "space_group": "P6_3/mmc", "share_of_atoms": 0.4, "formation_energy_eV_per_atom": -1.151, "structure_is_from": "the Materials Project"}], "energy_above_that_mixture_meV_per_atom": 84}, "structure": {"cell": {"a": 3.976, "c": 12.354}, "sites": [["Hf", "4f", "1/3", "2/3", 0.6167], ["Co", "2b", 0, 0, 0.25], ["As", "2a", 0, 0, 0], ["As", "2c", "1/3", "2/3", 0.25]], "relaxed_in": "r²SCAN", "before_relaxation": {"source": "a calculated one from the Alexandria database", "space_group": "P6_3/mmc", "cell": {"a": 3.997, "c": 12.368}, "sites": [["Hf", "4f", "1/3", "2/3", 0.6152], ["Co", "2b", 0, 0, 0.25], ["As", "2a", 0, 0, 0], ["As", "2c", "1/3", "2/3", 0.25]]}}, "notes_on_the_results": {"notes": ["Through its 6 As, Hf shares faces with 1 Hf and 3 Co, edges with 9 Hf, and corners with 9 Hf (Hf–As–Hf 132 to 180°) and 6 Co. Through its 5 As, Co shares faces with 6 Hf, and corners with 12 Hf and 8 Co (Co–As–Co 120 to 180°).", "The formation energy is relative to hcp Hf, ferromagnetic fcc Co (lower in r²SCAN than its usual form) and black As (not its usual form).", "The magnetic order is undecided, since the lowest states are too close to rank with confidence.", "Its electrons could fill whole bands, but these overlap the next by at least 0.95 eV."]}, "run_times": {"relaxation_and_ground_state": ["The learned potential PET-OMat, first guess at the structure, which DFT may not use (10 atoms): 8 s on 4 vCPUs (AMD EPYC).", "r²SCAN single point, 9 runs (10 atoms): from 10 s (243 k-points, light settings) to 48 s (588 k-points, spin-polarised) on 4 vCPUs (Intel Xeon), summing to 3.5 min.", "r²SCAN single point, 8 runs (spin-polarised): from 12 s (10 atoms, 768 k-points) to 3.1 min (40 atoms, 192 k-points) on 16 vCPUs, summing to 7.5 min.", "r²SCAN relaxation, 3 runs (spin-polarised, 4 steps): from 24 s (10 atoms, 300 k-points) to 85 s (40 atoms, 72 k-points) on 16 vCPUs (Intel Xeon), summing to 2.9 min.", "r²SCAN single point with band energies (10 atoms, 768 k-points, bands at 152 k-points, spin-polarised): 39 s on 16 vCPUs (Intel Xeon).", "r²SCAN single point with density of states (10 atoms, 192 k-points, 1,536-point k-mesh for the density of states, spin-polarised): 17 s on 16 vCPUs (Intel Xeon).", "r²SCAN+SOC single point with density of states (10 atoms, 192 k-points, 1,536-point k-mesh for the density of states): 27 s on 16 vCPUs (AMD EPYC).", "Together these used 3.4 vCPU-hours."]}}